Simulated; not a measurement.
{"step": "H in the N vacancy → the vacancy + H on a nearby anion, in a cell of charge +2", "site": "a vacancy of N", "place": "1.5 Å into the GaN from interface 1, the Ga face, (0001), of GaN under HfO₂", "stack": "HfO₂ on GaN(0001)", "series": ["the reactions of one N vacancy (at N124, a vacancy of N) in a stack of HfO₂ on GaN(0001), by the reagent", "the step H in the N vacancy → the vacancy + H on a nearby anion, in a cell of charge +2, at the N vacancy of GaN in a stack of HfO₂ on GaN(0001), by its depth at interface 1, the Ga face, (0001), of GaN under HfO₂"], "model": "The clean cell has 263 atoms and is 11.5 × 11.5 Å in the plane. It repeats 13 Å of GaN and 10 Å of amorphous HfO₂, with no vacuum. The cell is a periodic stack of 13 Å of GaN(0001), at its own r²SCAN lattice in the plane, and 10 Å of amorphous HfO₂, of about 9.7 g/cm³. The channel's two faces have 14 Ga–O, 12 N–Hf, 3 N–H and 1 Ga–H bonds. The film has just enough oxygen to close every shell. The learned potentials NEP89 and PET-MAD melted the film and cooled it over about 110 ps, with restraints that kept the faces' chosen bonds, the layers and a small dipole, and kept it from crystallising. It was chosen from several such quenches for a clean gap and a weak field in the channel, in r²SCAN. r²SCAN made and undid 12 defects in it, to let it settle, and relaxed its atoms and its period. A real interface has many local structures, and this is only one model.", "method": "Plane-wave PAW DFT in our DFT code, with waves that fade out about a cutoff of 510 eV and end at 561, the one k-point (¼, ¼, ¼) and 0.01 eV of Gaussian smearing. A model of springs sketched routes for this step, with its possible partners and the sides from which they meet. A learned potential followed those, and proposed 4 routes. The meta-GGA r²SCAN took a single point at each one's top, and relaxed the ends of each, with all atoms free in a fixed lattice. It ran a climbing-image nudged elastic band of five inner images on 2 of them, and the one with about the lowest top is given, with a preference for the named bonds and for low ends. The screened hybrid HSE06 then relaxed that route's ends and band again. The values in the double range-separated hybrid HISS are single points on HSE06's structures. A charge's periodic images are removed by this study's own solution of Komsa and Pasquarello's model for layered dielectrics. A band edge is the bulk's in the same functional, lined up by the potential in its layer. Every functional's start, top and end were solved with a search for lower electronic states. This is one step at one site of one model, and another mechanism can be lower. The energies have no vibrations, tunnelling or temperature.", "known_errors": "Against 10 measured activation energies of H₂'s reaction with dangling bonds and of the H's loss, with zero-point terms, HSE06 was 0.35 eV off on average (16% of their size). That missed our marks, but beat predicting no change between like cases. The others' mean misses were: HISS 0.36 eV (17%), r²SCAN 0.39 eV (18%). At the Si and Ge of a channel, its barriers counted from H₂ in the gas were on average 0.33 eV too low (21%), and its energies to free an H atom 0.48 eV too high (18%). Some of the measured barriers count from H₂ dissolved in the oxide, which could move that first error by 0.1 eV (6%) either way. Those are all in Si, SiGe, SiC or SiO₂, and no other material's, passivant's or step's energy was checked. In 162 cases drawn at random, a wider search from another seed found a top over 0.1 eV lower in r²SCAN for 11, by up to 1.05 eV (65% of its barrier). In 124 cases, VASP's r²SCAN barrier on the same structures differed by 0.01 eV on average (0.9%).", "notes": ["In HSE06 and r²SCAN the program warned that an end may lie above its minimum, which would make the barrier from it too low.", "In HSE06 the path dips at least 0.11 eV under its start on that side of the top, so the barrier from that dip is higher.", "In r²SCAN another route's start, with the reactants placed otherwise, lies 0.11 eV under this one's, so the barrier from there is that much higher.", "In r²SCAN another route's end, with the products placed otherwise, lies 0.96 eV under this one's, so the barrier from there is that much higher."], "conventions": "The reaction energy is the end's less the start's. Each is this route's own local minimum, with the reactants or the products side by side, and their lowest form can lie well under it. Atoms keep their numbers in the clean stack, but for added ones and the site's own H, which follow those, and z runs across the layers. Each near atom is given in one periodic image, so a bond may cross the cell's edge. An IAO charge is an atom's charge in our DFT code's intrinsic atomic orbitals. This thin cell's gap is wider than the bulk's, so it can hold a carrier on atoms that it would leave in a thick layer.", "bonds_in_HSE06": {"broken": ["Ga109–H264", "Ga113–N128", "Ga139–H264"], "formed": ["Ga109–Ga138", "N128–H264", "Ga139–O153"]}, "barrier_eV": {"HSE06": 1.92, "HISS": 2.26, "r²SCAN": 1.91}, "reverse_barrier_eV": {"HSE06": 0.84, "HISS": 1.02, "r²SCAN": 0.75}, "reaction_energy_eV": {"HSE06": 1.09, "HISS": 1.24, "r²SCAN": 1.16}, "agreement_of_the_functionals": {"spread_of_the_barrier": "0.35 eV, or 18% of HSE06's barrier", "all_give_the_reaction_energy_one_sign": true}, "paths": {"HSE06": {"distance_along_it_angstrom": [0.0, 1.33, 2.26, 2.49, 3.91, 4.63, 5.37], "uncorrected_energy_eV": [0.0, -0.11, 0.01, 0.01, 1.93, 1.25, 1.09], "lengths_angstrom": {"Ga109–Ga138": [3.39, 3.38, 3.12, 3.08, 2.64, 2.49, 2.48], "Ga109–H264": [1.69, 1.7, 1.6, 1.6, 2.13, 2.66, 3.0], "Ga113–N128": [1.98, 1.98, 1.99, 1.99, 2.07, 2.43, 2.93], "N128–H264": [3.54, 2.84, 2.87, 2.89, 1.41, 1.03, 1.02], "Ga139–O153": [2.76, 2.04, 2.04, 2.07, 2.03, 2.04, 2.05], "Ga139–H264": [1.89, 2.57, 2.84, 2.92, 3.94, 4.45, 4.84], "Ga142–H264": [2.47, 1.82, 2.3, 2.4, 2.0, 2.17, 2.3]}}, "r²SCAN": {"distance_along_it_angstrom": [0.0, 0.96, 1.72, 2.6, 3.55, 4.19, 5.0], "uncorrected_energy_eV": [0.0, -0.03, -0.05, 0.21, 1.92, 1.35, 1.16], "lengths_angstrom": {"Ga109–Ga138": [3.41, 3.42, 3.27, 2.97, 2.62, 2.48, 2.47], "Ga109–H264": [1.69, 1.64, 1.65, 1.64, 2.12, 2.62, 3.0], "Ga113–N128": [1.98, 1.99, 1.98, 2.0, 2.07, 2.37, 2.91], "N128–H264": [3.56, 3.04, 2.74, 2.46, 1.4, 1.04, 1.02], "Ga139–O153": [2.75, 2.14, 2.02, 2.04, 2.03, 2.04, 2.04], "Ga139–H264": [1.87, 2.33, 2.79, 3.35, 3.94, 4.4, 4.85], "Ga142–H264": [2.49, 1.96, 1.93, 2.2, 2.0, 2.15, 2.3]}}}, "hydrogen's_vibrations_in_r²SCAN": {"moving_atoms_with_all_others_held": ["H264"], "harmonic_modes_per_cm": {"start": [642, 946, 1502], "top": ["1330i", 1037, 1273], "end": [795, 875, 3322]}, "zero_point_energy_to_add_eV": {"barrier": {"H": -0.048, "D": -0.034}, "reverse_barrier": {"H": -0.166, "D": -0.118}, "reaction_energy": {"H": 0.118, "D": 0.083}}}, "rates": {"about": "Estimates as (kT/h) exp(−barrier/kT), with any zero-point term above, and with no entropy or tunnelling. They are for atoms that already lie as at that end, so the supply of a reactant isn't in them. A barrier under 0.15 eV has none, nor has a path with no top between its ends, or an end that is held or that lies over a dip. The isotope ratio is from the harmonic partition functions of the modes above. An error of 0.1 eV is a factor of 18 at 125 °C, and of 6 at 400 °C.", "forward at 125 °C": {"log10_per_second": {"r²SCAN": -10.7}, "rate_over_that_with_D_for_every_moving_H": 1.7}, "forward at 400 °C": {"log10_per_second": {"r²SCAN": -0.8}, "rate_over_that_with_D_for_every_moving_H": 1.5}, "reverse at 125 °C": {"log10_per_second": {"HSE06": 4.4, "HISS": 2.1, "r²SCAN": 5.5}, "spread_in_decades": 3.4, "rate_over_that_with_D_for_every_moving_H": 4.4}, "reverse at 400 °C": {"log10_per_second": {"HSE06": 8.1, "HISS": 6.8, "r²SCAN": 8.8}, "spread_in_decades": 2.0, "rate_over_that_with_D_for_every_moving_H": 2.5}}, "electrons_in_HSE06": {"gap of GaN, eV": 3.21, "start": {"iao_charges": {"H264": -0.17, "Ga142": 0.97, "Ga138": 1.0, "Ga139": 0.91, "Ga109": 0.75, "N128": -0.86}, "localised orbitals over the valence edge of GaN": [{"eV": 3.91, "spin": "both", "filling": 0.0, "largest_shares": {"H264": 0.1, "Ga139": 0.1, "Ga138": 0.08, "Ga109": 0.06}}]}, "top": {"iao_charges": {"H264": 0.17, "Ga142": 0.96, "Ga138": 0.75, "Ga139": 0.96, "Ga109": 0.54, "N128": -0.83}, "localised orbitals over the valence edge of GaN": [{"eV": 0.5, "spin": "both", "filling": 1.0, "largest_shares": {"H264": 0.14, "Ga109": 0.14, "N93": 0.1, "N128": 0.1}}, {"eV": 3.7, "spin": "both", "filling": 0.0, "largest_shares": {"Ga138": 0.07, "H264": 0.06, "N128": 0.05, "Ga146": 0.04}}]}, "end": {"iao_charges": {"H264": 0.26, "Ga142": 0.96, "Ga138": 0.68, "Ga139": 0.96, "Ga109": 0.48, "N128": -0.8}, "localised orbitals over the valence edge of GaN": [{"eV": 0.75, "spin": "both", "filling": 1.0, "largest_shares": {"Ga109": 0.23, "Ga138": 0.17, "N93": 0.13, "O153": 0.08}}]}}, "ends_in_HSE06": {"start": [{"atom": "H264", "bonds_angstrom": {"Ga109": 1.694, "Ga139": 1.895}, "bond_angles_degrees": [138.0]}, {"atom": "Ga142", "bonds_angstrom": {"O157": 1.866, "N128": 1.906, "N129": 1.939, "O153": 2.07}, "bond_angles_degrees": [78.9, 103.6, 103.9, 109.1, 124.4, 136.8]}, {"atom": "Ga138", "bonds_angstrom": {"O153": 1.791, "N123": 1.85, "N133": 1.86}, "bond_angles_degrees": [107.5, 124.2, 128.3]}, {"atom": "Ga139", "bonds_angstrom": {"O154": 1.855, "N125": 1.883, "N134": 1.89, "H264": 1.895}, "bond_angles_degrees": [94.3, 101.4, 103.1, 117.9, 119.1, 119.4]}, {"atom": "Ga109", "bonds_angstrom": {"H264": 1.694, "N94": 1.906, "N97": 1.91, "N93": 1.935}, "bond_angles_degrees": [92.6, 108.2, 111.1, 112.3, 114.4, 116.6]}, {"atom": "N128", "bonds_angstrom": {"Ga142": 1.906, "Ga146": 1.966, "Ga141": 1.978, "Ga113": 1.979}, "bond_angles_degrees": [102.8, 105.3, 109.6, 110.1, 114.1, 114.2]}], "end": [{"atom": "H264", "bonds_angstrom": {"N128": 1.016}}, {"atom": "Ga142", "bonds_angstrom": {"O157": 1.851, "N129": 1.91, "N128": 1.939, "O153": 2.02}, "bond_angles_degrees": [81.6, 109.4, 110.6, 112.0, 113.1, 126.9]}, {"atom": "Ga138", "bonds_angstrom": {"O153": 1.929, "N133": 1.961, "N123": 1.964, "Ga109": 2.484}, "bond_angles_degrees": [93.5, 108.1, 109.5, 110.9, 113.8, 119.2]}, {"atom": "Ga139", "bonds_angstrom": {"O154": 1.87, "N134": 1.906, "N125": 1.908, "O153": 2.045}, "bond_angles_degrees": [80.8, 104.4, 112.8, 113.3, 120.5, 121.3]}, {"atom": "Ga109", "bonds_angstrom": {"N94": 1.969, "N97": 1.987, "N93": 1.996, "Ga138": 2.484}, "bond_angles_degrees": [75.9, 105.1, 109.6, 109.6, 123.1, 127.0]}, {"atom": "N128", "bonds_angstrom": {"H264": 1.016, "Ga142": 1.939, "Ga141": 1.995, "Ga146": 2.001}, "bond_angles_degrees": [95.8, 97.0, 110.8, 112.7, 118.9, 120.3]}]}, "near_atoms_in_HSE06_angstrom": {"start": {"H264": [-1.74, 1.21, 0.07], "N128": [1.53, -0.05, 0.58], "Ga142": [0.36, 1.23, 1.37], "Ga109": [-1.53, 0.85, -1.58], "Ga138": [-1.97, -1.29, 1.03], "Ga113": [1.56, -0.01, -1.4], "N123": [-0.54, -2.37, 0.55], "N97": [0.26, 1.28, -2.06], "O153": [-1.3, 0.12, 1.92], "Ga141": [1.19, -1.84, 1.35], "Ga108": [-0.57, -2.31, -1.44], "N96": [1.16, -1.77, -2.07], "N93": [-1.94, -1.0, -1.98], "N129": [0.69, 2.97, 0.57], "Ga146": [3.34, 0.55, 1.06], "O157": [0.27, 1.6, 3.19], "N94": [-2.88, 2.08, -2.11], "N127": [2.45, -3.07, 0.51], "Ga139": [-2.93, 2.2, 1.15], "O156": [1.43, -1.87, 3.2], "O161": [3.17, 0.61, 2.89], "Hf204": [-1.61, 0.78, 3.86], "N125": [-2.38, 3.87, 0.48], "Ga147": [2.46, 3.58, 1.26], "Ga143": [-0.59, 4.33, 1.09], "Ga110": [-2.38, 3.85, -1.47], "N134": [-4.6, 1.49, 0.62], "O154": [-2.59, 2.35, 2.97]}, "top, those over 0.1 Å from the start": {"H264": [0.0, 0.0, 0.0], "N128": [1.3, -0.02, 0.53], "Ga142": [0.26, 1.41, 1.4], "Ga109": [-1.4, 0.65, -1.47], "Ga138": [-1.87, -0.86, 0.65], "Ga113": [1.61, -0.01, -1.51], "O153": [-1.66, 0.69, 1.76], "N93": [-1.94, -1.13, -2.12], "N94": [-2.77, 1.96, -1.99], "Ga139": [-2.97, 2.19, 1.37], "Hf204": [-1.69, 0.89, 3.92], "N125": [-2.37, 3.79, 0.55], "Ga110": [-2.35, 3.77, -1.41], "O154": [-2.78, 2.48, 3.19]}, "end, those over 0.1 Å from the start": {"H264": [1.07, -0.13, -0.06], "N128": [1.44, -0.02, 0.88], "Ga142": [0.23, 1.38, 1.46], "Ga109": [-1.49, 0.65, -1.41], "Ga138": [-1.89, -0.78, 0.58], "Ga113": [1.64, -0.01, -2.04], "N123": [-0.58, -2.25, 0.55], "O153": [-1.62, 0.67, 1.82], "Ga141": [1.14, -1.91, 1.44], "N93": [-1.94, -1.14, -2.17], "O157": [0.21, 1.61, 3.29], "N94": [-2.79, 1.98, -2.05], "Ga139": [-2.95, 2.17, 1.36], "Hf204": [-1.69, 0.9, 3.96], "N125": [-2.36, 3.79, 0.54], "Ga110": [-2.35, 3.77, -1.42], "O154": [-2.77, 2.48, 3.2]}}, "other_routes_in_r²SCAN": ["Its end relaxed to the start's bonds, or most of the way.", "Its top lies 0.57 eV over the given one's."], "run_times": ["r²SCAN relaxation in our DFT code (263 atoms): 176 s on 16 vCPUs (AMD EPYC).", "r²SCAN single point with a search for lower states in our DFT code, 4 runs (263 atoms): 182 to 443 s each on 32 vCPUs (AMD EPYC).", "sketches of the reaction's routes from a model of springs: 6 s on 2 vCPUs (AMD EPYC).", "searches for saddles and their ends with a learned potential, and not DFT (263 atoms): 41 s on one shared H100.", "r²SCAN single point in our DFT code, 4 runs (263 atoms): 77 to 227 s each on 16 vCPUs (AMD EPYC 9755, Intel Xeon).", "r²SCAN relaxation of a reaction's end in our DFT code, 8 runs (263 atoms): 267 to 671 s each on 16 vCPUs (AMD EPYC, AMD EPYC 9755, Intel Xeon, Intel Xeon 6975P-C).", "r²SCAN elastic band in our DFT code, 2 runs (263 atoms): 1,096 to 1,769 s each on 32 vCPUs (AMD EPYC 9755).", "HSE06 relaxation in our DFT code (263 atoms): 33 s on one H200.", "HSE06 single point with a search for lower states in our DFT code, 3 runs (263 atoms): 1,140 to 1,671 s each on 32 vCPUs (AMD EPYC).", "HSE06 relaxation of a reaction's end in our DFT code, 2 runs (263 atoms): 616 to 1,229 s each on 32 vCPUs (Intel Xeon).", "HSE06 elastic band in our DFT code (263 atoms): 7,718 s on 60 vCPUs (Intel Xeon).", "HSE06 single point with a search for lower states in our DFT code (263 atoms): 61 s on one H100.", "HISS single point with a search for lower states in our DFT code, 3 runs (263 atoms): 77 to 81 s each on one H100.", "HISS single point with a search for lower states in our DFT code (263 atoms): 1,463 s on 32 vCPUs (AMD EPYC).", "r²SCAN displacements of hydrogen in our DFT code, 3 runs (263 atoms): 469 to 1,662 s each on 16 vCPUs (Intel Xeon)."]}